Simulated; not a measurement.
{"formula": "MgAu2Zn", "space_group": "P4/mmm", "property": "electric field gradients and quadrupole couplings", "method": {"name": "r²SCAN", "program": "dft", "known_error": "These runs use's own PAW data, which differ from the ground state's."}, "notes": ["The gradients are for atoms at rest. Vzz is the tensor's principal value of largest size. A coupling is the size of eQVzz/h, for the isotope's tabulated quadrupole moment Q (Stone, IAEA, INDC(NDS)-0833, 2021).", "Spin–orbit coupling is left out, which can move the gradients at and beside Au. In our tests it moved some heavy elements' by next to nothing, and Bi's in Bi₂Se₃ by over half."], "caution": "Some of these results are doubtful; see the notes after them.", "values": {"sites": {"Mg": {"Vzz_1e21_V_per_m2": -0.35, "asymmetry": 0.0, "isotope": "25Mg", "quadrupole_coupling_size_MHz": 1.71, "highest_NQR_line_MHz": 0.512}, "Au": {"Vzz_1e21_V_per_m2": -5.24, "asymmetry": 0.84, "Vzz_axis": "at right angles to c", "isotope": "197Au", "quadrupole_coupling_size_MHz": 69.3, "highest_NQR_line_MHz": 38.5}, "Zn": {"Vzz_1e21_V_per_m2": 1.13, "asymmetry": 0.0, "isotope": "67Zn", "quadrupole_coupling_size_MHz": 3.32, "highest_NQR_line_MHz": 0.996}}}, "structure": {"cell": {"a": 4.418, "c": 3.373}, "sites": [["Mg", "1a", 0, 0, 0], ["Au", "2e", 0, 0.5, 0.5], ["Zn", "1c", 0.5, 0.5, 0]], "relaxed_in": "r²SCAN", "starting_structure": "a calculated one from the Open Quantum Materials Database"}, "ground_state": {"method": "r²SCAN", "program": "dft", "energy_above_hull_meV_per_atom": 17, "magnetic_order": "none"}, "notes_on_the_results": {"notes": ["By Löwdin's projections in the DFT code, Au's d orbitals hold 9.81 electrons, and dxy + dx²−y² − (dxz + dyz)/2 − dz² is +0.01, with z along the axis of Vzz. These counts move charge from anions to cations, so they compare only between sites with like neighbours, and to about 0.03 electron. A positive imbalance makes Vzz more positive, but uneven p orbitals, which aren't counted, often outweigh it.", "The gradient at Au is less sure than the known error says. Those of linear gold(I) were 11 to 38% too small, and those of square-planar gold(III) up to 1.9 mm/s off, most of all where the measured one is near zero.", "At Mg and Zn, a coarser mesh of k-points may change the gradient by up to a quarter, or by 0.04 × 10²¹ V/m² where it is small.", "Where the asymmetry is near 1, Vzz's sign and axis say little.", "The remaining notes are on the crystal's structure and ground state.", "The crystal lies 17 meV per atom above another structure of this formula, one from OQMD in space group P6_3/mmc."]}, "run_times": {"this_property": ["r²SCAN single point with electric field gradients (4 atoms, 14,904 k-points): 46 s on 4 vCPUs (Intel Xeon).", "r²SCAN single point with electric field gradients on a coarser k-mesh as a check (4 atoms, 5,746 k-points): 18 s on 4 vCPUs (Intel Xeon).", "r²SCAN single point (4 atoms, 3,146 k-points): 19 s on 4 vCPUs (AMD EPYC).", "Together these used 5.5 vCPU-minutes."]}}